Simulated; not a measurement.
{"formula": "Sc2MgNi3", "space_group": "P4/mmm", "property": "Bader charges", "method": {"name": "r²SCAN, with Bader's analysis of the density", "program": "our DFT code", "known_error": "In our tests on over 100 crystals, our DFT code's and VASP's mean charges of an element differed by 0.01 e in the median, and by about 0.3 e at most, in perchlorates, where our DFT code's match a calculation with all the electrons."}, "notes": ["Sites are numbered by element in the order of the structure's list, and are given only where an element's atoms differ by 0.05 e or more.", "A Bader charge is not an oxidation state: in a salt it's usually smaller, and in an alloy it also counts how the atoms share the space.", "Our own script averages the atoms' charges, and gives any maximum of the density on a bond between two like atoms of a non-metal or metalloid to those atoms.", "Electrons between the atoms, as in an electride, count as an atom's unless the density has a maximum there."], "values": {"mean_charges_e": {"Sc": 1.48, "Mg": 1.55, "Ni": -1.5}, "charges_of_unlike_sites_e": {"Ni1": -1.42, "Ni2": -1.54}, "mean_basin_volumes_Å3": {"Sc": 10.6, "Mg": 5.7, "Ni": 21.1}}, "structure": {"cell": {"a": 3.125, "c": 9.232}, "sites": [["Sc", "2g", 0, 0, 0.3283], ["Mg", "1a", 0, 0, 0], ["Ni", "1d", 0.5, 0.5, 0.5], ["Ni", "2h", 0.5, 0.5, 0.165]], "relaxed_in": "r²SCAN", "starting_structure": "a calculated one from the Alexandria database"}, "ground_state": {"method": "r²SCAN", "program": "our DFT code", "energy_above_hull_meV_per_atom": 52, "magnetic_order": "none"}, "run_times": {"this_property": ["Our DFT code, r²SCAN single point with Bader charges (6 atoms, 968 k-points): 15 s on 4 vCPUs (AMD EPYC)."]}}